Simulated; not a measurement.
{"material": "R-3m B₁₃C₂(01-12) on Pm-3m CoGa(110)", "family": "joints between two conductors", "design": {"substrate": "CoGa", "film": "B13C2", "fit": 1}, "method": "One abrupt interface between two stoichiometric slabs in vacuum, at 0 K, with the film strained to the substrate. Indices are on the axes of each space group's standard setting. Each crystal was relaxed beforehand in r²SCAN+rVV10 in VASP. The learned potential PET-MAD ranked its faces and endings, and with D3 chose the arrangement, and but for magnetic metals and some other magnets set the film's thinning and inner displacements and each slab's far face, which DFT holds as they are. r²SCAN+rVV10 in our DFT code (PAW, 480 eV, dipole correction) relaxed up to 6 Å on each side of the interface, and the same atoms of each slab alone, for up to three pairs of endings. The values are those of the pair with the highest work of separation less the cost of its two cuts, which is the potential's less what the bare slabs gain in DFT.", "check_against_measurements": {"summary": "The works were compared with published values for 30 pairs. The 6 pairs of solid elements, whose values rest on estimated surface energies, were 0.27 J/m² off (root mean square), but the 24 of a metal on a carbide, nitride or boride, mostly measured as liquid drops and then raised by 28% (the median by which the solid metals' calculated surface energies exceed their liquids' measured surface tensions), were 1.3 J/m² too high on average, and their differences hardly beat predicting none (1.15 against 1.26 J/m²). The work functions of 41 faces, nearly all of elements, were 0.31 eV off, and 0.11 eV too low on average. Works between other compounds, and the distance, are unchecked. About a fifth of the library was added after this comparison: most of its magnets, ordered alloys and semimetals, every crystal of over 24 atoms, and those with Pr, Nd or a noble gas.", "properties": {"work of separation": {"bar": "missed, with an error in a change of 1.18 J/m², against a bar of 0.45 and 1.44 for predicting no change", "least_change_taken_as_resolved": "1.45 J/m²"}, "contact potential": {"bar": "missed, with an error in a change of 0.41 eV, against a bar of 0.30 and 0.82 for predicting no change", "least_change_taken_as_resolved": "0.45 eV"}}}, "warnings": ["CoGa is taken to have no magnetic order, and so has no spin here, whether or not r²SCAN would give it a moment.", "Nothing tests how far the two crystals would react in time, or whether this interface could be grown. Other faces, endings or oxygen contents can give very different values."], "substrate": {"formula": "CoGa", "space_group": "Pm-3m", "lattice_lengths_A": [2.836, 2.836, 2.836], "face": "(110)", "cells_in_the_ending": 1, "outer_planes_before_relaxing": "CoGa, CoGa at 2.0 Å", "on_the_relaxed_bare_face": "each element's outermost atom lies at a depth of 0.0 Å for Ga and 0.3 Å for Co", "bare_work_function_eV": 5.02}, "film": {"formula": "B13C2", "space_group": "R-3m", "lattice_lengths_A": [5.644, 5.644, 12.078], "face": "(01-12)", "cells_in_the_ending": 1, "outer_planes_before_relaxing": "B₃, C at 0.6 Å, B₂ at 1.0 Å, B₃ at 1.5 Å", "on_the_relaxed_bare_face": "each element's outermost atom lies at a depth of 0.0 Å for B and 0.7 Å for C", "note": "The lattice lengths are the unstrained crystal's, and the bare levels the strained film's.", "bare_work_function_eV": 5.43}, "fit": "3 cells of B₁₃C₂(01-12) on 8 of CoGa(110), with [2-1-10] along [001], in 91.0 Å² and 231 atoms; the film is strained by +3.2% and +0.5% in the plane and −1.6% along its normal", "values": {"work_of_separation_J_per_m2": 3.07, "shortest_distance_across_A": 1.98, "contact_potential_eV": 0.41}, "standard_errors": {}, "definitions": {"work_of_separation_J_per_m2": "The energy to part the interface into two relaxed slabs, with the film still strained.", "shortest_distance_across_A": "The shortest distance between an atom of the substrate and one of the film.", "contact_potential_eV": "The film's work function less the substrate's, on the bare faces that join."}, "search": ["the learned potential PET-MAD, with D3's dispersion, relaxed 30 placings of 3 pairs of endings, and has a work of separation of 3.31 J/m² for this one", "CoGa ends, before relaxing and in one cell of its face, in CoGa, CoGa at 2.0 Å", "B₁₃C₂ ends, before relaxing and in one cell of its face, in B₃, C at 0.6 Å, B₂ at 1.0 Å, B₃ at 1.5 Å"], "other_endings": ["in the same DFT with B₁₃C₂ ending in C, B₂ at 0.4 Å, B₃ at 0.9 Å, B₂ at 1.4 Å, which ranks 0.48 J/m² behind: contact potential +0.91 eV and work of separation 2.80 J/m², with a bare work function of 5.93 eV for B₁₃C₂ and C–Co nearest across (its joined cell's furthest atom, of Co, moved 1.35 Å; less sure, for a rearranged joined cell and the start of a reaction or of mixing)", "in the same DFT with B₁₃C₂ ending in B₃, B₃ at 1.2 Å, C at 1.6 Å, B₂ at 2.1 Å, which ranks 0.49 J/m² behind: contact potential +0.13 eV and work of separation 2.90 J/m², with a bare work function of 5.15 eV for B₁₃C₂ and B–Co nearest across (its joined cell's furthest atom, of Co, moved 0.89 Å)"], "bonding": "shortest distance across 1.98 Å (B–Co, the film's atom first); contacts within 1.17 times their covalent radii and 0.7 Å of both atoms' shortest: B–Co 14.3 per nm² at 1.98–2.38 Å, C–Co 3.3 per nm² at 2.05–2.30 Å, B–Ga 7.7 per nm² at 2.13–2.40 Å, C–Ga 1.1 per nm² at 2.22 Å", "structure": {"cell_A": [[5.672, 0.0, 0.0], [0.0, 16.042, 0.0], [0.0, 0.0, 35.84]], "symbols": "Co Ga Co Ga Co Ga Co Ga Co Ga Co Ga Co Ga Co Ga Co Ga Co Ga Co Ga Co Ga Co Ga Co Ga Co Ga Co Ga Co Ga Co Ga Co Ga Co Ga Co Ga Co Ga Co Ga Co Ga Co Ga Co Ga Co Ga Co Ga Co Ga Co Ga Co Ga Co Ga Co Ga Co Ga Co Ga Co Ga Co Ga Co Ga Co Ga Co Ga Co Ga Co Ga Co Ga Co Ga Co Ga Co Ga Co Ga Co Ga B B B C B B B B B B B C B B B B B B C B B B B B B B C B B B B B B C B B B B B B B C B B B B B B C B B B B B B B C B B B B B B C B B B B B B B C B B B B B B C B B B B B B B C B B B B B B C B B B B B B B C B B B B B B C B B B B B B B C B B B B B B C B B B B B B B C B B B", "substrate_atoms": 96, "positions_from_the_learned_potential_A": [[5.67, 2.01, 7.21], [1.42, 0.0, 6.92], [5.67, 16.04, 9.13], [1.42, 2.0, 9.09], [0.0, 2.0, 11.11], [1.42, 16.04, 11.09], [0.02, 16.03, 13.08], [1.43, 2.01, 13.09], [0.01, 2.03, 15.03], [1.47, 0.02, 15.07], [0.17, 0.0, 17.03], [1.34, 2.16, 17.0], [5.67, 6.02, 7.21], [1.42, 4.01, 6.92], [5.67, 4.01, 9.13], [1.42, 6.01, 9.09], [0.0, 6.02, 11.11], [1.42, 4.01, 11.09], [5.66, 4.0, 13.11], [1.4, 6.01, 13.07], [5.61, 6.0, 14.99], [1.42, 4.02, 15.14], [5.61, 4.12, 17.8], [1.27, 6.05, 16.95], [5.67, 10.03, 7.21], [1.42, 8.02, 6.92], [5.67, 8.02, 9.13], [1.42, 10.02, 9.09], [0.0, 10.03, 11.11], [1.42, 8.02, 11.09], [5.65, 8.03, 13.05], [1.41, 10.04, 13.1], [5.63, 10.02, 15.06], [1.33, 8.03, 15.03], [5.51, 8.05, 17.07], [1.31, 9.93, 17.09], [5.67, 14.04, 7.21], [1.42, 12.03, 6.92], [5.67, 12.03, 9.13], [1.42, 14.03, 9.09], [0.0, 14.04, 11.11], [1.42, 12.03, 11.09], [0.02, 12.04, 13.11], [1.44, 14.03, 13.12], [0.06, 14.04, 15.12], [1.41, 12.03, 15.17], [0.34, 12.19, 17.61], [1.61, 14.15, 17.16], [2.84, 2.01, 7.21], [4.25, 0.0, 6.92], [2.83, 16.04, 9.13], [4.25, 2.0, 9.09], [2.84, 2.0, 11.11], [4.25, 16.04, 11.09], [2.86, 16.03, 13.09], [4.26, 2.01, 13.08], [2.88, 2.03, 15.07], [4.3, 0.01, 15.12], [2.92, 0.17, 17.11], [4.41, 2.07, 17.21], [2.84, 6.02, 7.21], [4.25, 4.01, 6.92], [2.83, 4.01, 9.13], [4.25, 6.01, 9.09], [2.84, 6.02, 11.11], [4.25, 4.01, 11.09], [2.84, 4.0, 13.09], [4.23, 6.01, 13.06], [2.8, 5.98, 15.02], [4.25, 4.01, 15.22], [2.84, 4.02, 17.31], [4.21, 6.06, 17.07], [2.84, 10.03, 7.21], [4.25, 8.02, 6.92], [2.83, 8.02, 9.13], [4.25, 10.02, 9.09], [2.84, 10.03, 11.11], [4.25, 8.02, 11.09], [2.81, 8.03, 13.07], [4.24, 10.04, 13.09], [2.82, 10.05, 15.07], [4.21, 8.03, 15.05], [2.7, 7.97, 16.88], [4.18, 9.98, 17.2], [2.84, 14.04, 7.21], [4.25, 12.03, 6.92], [2.83, 12.03, 9.13], [4.25, 14.03, 9.09], [2.84, 14.04, 11.11], [4.25, 12.03, 11.09], [2.84, 12.04, 13.09], [4.28, 14.04, 13.11], [2.91, 14.04, 15.11], [4.34, 12.04, 15.12], [2.95, 12.03, 16.97], [4.39, 14.1, 17.27], [2.42, 9.93, 28.92], [1.61, 11.33, 28.69], [3.22, 11.33, 28.69], [5.25, 9.16, 28.27], [0.93, 9.85, 28.07], [3.9, 9.85, 28.07], [2.42, 12.46, 27.63], [5.25, 13.21, 27.69], [2.42, 14.19, 27.56], [3.89, 11.43, 27.1], [0.94, 11.43, 27.1], [5.25, 12.14, 26.72], [3.32, 9.88, 26.33], [1.52, 9.88, 26.34], [2.41, 11.47, 26.11], [5.25, 12.97, 25.34], [4.34, 9.19, 25.11], [0.49, 9.19, 25.11], [2.42, 12.27, 24.71], [3.8, 13.0, 24.32], [1.04, 13.02, 24.32], [5.25, 10.2, 23.92], [2.43, 11.11, 23.85], [5.26, 12.01, 23.8], [1.04, 9.21, 23.4], [3.8, 9.21, 23.4], [2.42, 9.94, 22.99], [0.47, 13.03, 22.63], [4.34, 13.03, 22.62], [5.24, 9.24, 22.35], [2.38, 10.74, 21.58], [1.48, 12.31, 21.45], [3.28, 12.32, 21.43], [5.2, 9.99, 20.88], [0.9, 10.8, 20.61], [3.83, 10.8, 20.54], [2.37, 13.4, 20.25], [5.26, 8.87, 19.93], [2.36, 9.81, 20.02], [3.8, 12.41, 19.78], [0.87, 12.4, 19.78], [5.16, 13.06, 19.3], [3.19, 11.0, 18.9], [1.46, 10.97, 18.96], [2.32, 12.5, 18.78], [2.42, 15.28, 28.92], [1.61, 0.63, 28.69], [3.22, 0.63, 28.69], [5.25, 14.5, 28.27], [0.93, 15.2, 28.07], [3.9, 15.2, 28.07], [2.42, 1.77, 27.63], [5.25, 2.52, 27.69], [2.42, 3.5, 27.56], [3.89, 0.73, 27.1], [0.94, 0.73, 27.1], [5.25, 1.45, 26.72], [3.32, 15.22, 26.33], [1.52, 15.22, 26.34], [2.41, 0.77, 26.11], [5.25, 2.28, 25.34], [4.34, 14.53, 25.11], [0.49, 14.54, 25.11], [2.42, 1.57, 24.71], [3.8, 2.31, 24.32], [1.04, 2.32, 24.32], [5.25, 15.55, 23.92], [2.43, 0.41, 23.85], [5.26, 1.32, 23.8], [1.04, 14.56, 23.4], [3.8, 14.55, 23.4], [2.42, 15.29, 23.0], [0.49, 2.35, 22.6], [4.37, 2.35, 22.62], [5.26, 14.58, 22.37], [2.43, 0.08, 21.62], [1.53, 1.65, 21.39], [3.35, 1.65, 21.43], [5.29, 15.39, 20.96], [0.98, 0.12, 20.57], [3.92, 0.12, 20.62], [2.47, 2.66, 20.23], [5.24, 14.33, 19.98], [2.43, 15.16, 20.15], [3.95, 1.7, 19.76], [1.01, 1.68, 19.67], [5.32, 2.42, 19.31], [3.35, 0.14, 19.0], [1.58, 0.15, 18.85], [2.53, 1.69, 18.72], [2.42, 4.58, 28.92], [1.61, 5.98, 28.69], [3.22, 5.98, 28.69], [5.25, 3.81, 28.27], [0.93, 4.5, 28.07], [3.9, 4.51, 28.07], [2.42, 7.12, 27.63], [5.25, 7.87, 27.69], [2.42, 8.84, 27.56], [3.89, 6.08, 27.1], [0.94, 6.08, 27.1], [5.25, 6.8, 26.72], [3.32, 4.53, 26.33], [1.52, 4.53, 26.34], [2.41, 6.12, 26.11], [5.25, 7.63, 25.34], [4.34, 3.84, 25.11], [0.49, 3.84, 25.11], [2.42, 6.92, 24.71], [3.8, 7.66, 24.32], [1.04, 7.67, 24.32], [5.25, 4.86, 23.92], [2.43, 5.76, 23.85], [5.26, 6.67, 23.8], [1.04, 3.87, 23.4], [3.8, 3.86, 23.4], [2.42, 4.59, 23.02], [0.49, 7.7, 22.59], [4.36, 7.69, 22.6], [5.26, 3.9, 22.36], [2.45, 5.43, 21.65], [1.54, 7.0, 21.37], [3.34, 7.0, 21.37], [5.29, 4.71, 20.99], [0.98, 5.45, 20.66], [3.92, 5.44, 20.64], [2.42, 7.98, 20.08], [5.35, 3.85, 19.77], [2.47, 4.4, 20.18], [3.91, 6.95, 19.66], [0.98, 6.95, 19.67], [5.29, 7.64, 19.17], [3.31, 5.36, 18.97], [1.54, 5.32, 18.95], [2.44, 6.94, 18.64]], "relaxed_positions_A": [[5.67, 2.01, 7.21], [1.42, 0.0, 6.92], [5.67, 16.04, 9.13], [1.42, 2.0, 9.09], [0.0, 2.0, 11.11], [1.42, 16.04, 11.09], [0.02, 16.03, 13.08], [1.43, 2.01, 13.1], [0.0, 2.01, 15.04], [1.48, 0.01, 15.06], [0.22, -0.0, 17.02], [1.32, 2.15, 17.03], [5.67, 6.02, 7.21], [1.42, 4.01, 6.92], [5.67, 4.01, 9.13], [1.42, 6.01, 9.09], [0.0, 6.02, 11.11], [1.42, 4.01, 11.09], [5.66, 4.01, 13.14], [1.4, 6.0, 13.09], [5.61, 6.0, 15.06], [1.4, 4.02, 15.17], [5.56, 4.14, 17.74], [1.27, 6.07, 17.0], [5.67, 10.03, 7.21], [1.42, 8.02, 6.92], [5.67, 8.02, 9.13], [1.42, 10.02, 9.09], [0.0, 10.03, 11.11], [1.42, 8.02, 11.09], [5.65, 8.01, 13.06], [1.42, 10.03, 13.1], [5.63, 10.01, 15.05], [1.34, 8.03, 15.06], [5.49, 8.08, 17.12], [1.29, 9.96, 17.1], [5.67, 14.04, 7.21], [1.42, 12.03, 6.92], [5.67, 12.03, 9.13], [1.42, 14.03, 9.09], [0.0, 14.04, 11.11], [1.42, 12.03, 11.09], [0.02, 12.03, 13.12], [1.44, 14.03, 13.12], [0.06, 14.03, 15.13], [1.4, 12.02, 15.18], [0.34, 12.24, 17.59], [1.64, 14.15, 17.2], [2.84, 2.01, 7.21], [4.25, 0.0, 6.92], [2.83, 16.04, 9.13], [4.25, 2.0, 9.09], [2.84, 2.0, 11.11], [4.25, 16.04, 11.09], [2.87, 16.04, 13.1], [4.26, 2.01, 13.09], [2.87, 2.04, 15.08], [4.31, 0.0, 15.13], [2.92, 0.14, 17.08], [4.41, 2.04, 17.27], [2.84, 6.02, 7.21], [4.25, 4.01, 6.92], [2.83, 4.01, 9.13], [4.25, 6.01, 9.09], [2.84, 6.02, 11.11], [4.25, 4.01, 11.09], [2.84, 4.01, 13.11], [4.23, 6.0, 13.09], [2.81, 5.98, 15.06], [4.27, 4.0, 15.25], [2.81, 3.98, 17.23], [4.19, 6.08, 17.14], [2.84, 10.03, 7.21], [4.25, 8.02, 6.92], [2.83, 8.02, 9.13], [4.25, 10.02, 9.09], [2.84, 10.03, 11.11], [4.25, 8.02, 11.09], [2.81, 8.02, 13.09], [4.24, 10.03, 13.09], [2.83, 10.05, 15.09], [4.21, 8.03, 15.08], [2.71, 8.0, 16.92], [4.2, 10.03, 17.22], [2.84, 14.04, 7.21], [4.25, 12.03, 6.92], [2.83, 12.03, 9.13], [4.25, 14.03, 9.09], [2.84, 14.04, 11.11], [4.25, 12.03, 11.09], [2.84, 12.04, 13.11], [4.28, 14.03, 13.12], [2.91, 14.03, 15.11], [4.36, 12.04, 15.14], [2.95, 12.05, 16.97], [4.41, 14.14, 17.3], [2.39, 9.95, 28.98], [1.59, 11.35, 28.75], [3.2, 11.35, 28.75], [5.23, 9.18, 28.33], [0.91, 9.87, 28.13], [3.88, 9.87, 28.13], [2.39, 12.49, 27.69], [5.23, 13.23, 27.75], [2.39, 14.21, 27.62], [3.87, 11.45, 27.16], [0.91, 11.45, 27.16], [5.23, 12.16, 26.78], [3.29, 9.9, 26.39], [1.49, 9.9, 26.4], [2.39, 11.49, 26.17], [5.23, 12.99, 25.4], [4.32, 9.21, 25.17], [0.47, 9.21, 25.17], [2.39, 12.29, 24.77], [3.77, 13.02, 24.38], [1.02, 13.04, 24.38], [5.22, 10.22, 23.98], [2.4, 11.13, 23.91], [5.24, 12.03, 23.86], [1.02, 9.23, 23.46], [3.77, 9.23, 23.46], [2.39, 9.97, 23.04], [0.45, 13.05, 22.67], [4.32, 13.05, 22.66], [5.22, 9.26, 22.41], [2.36, 10.76, 21.63], [1.47, 12.35, 21.47], [3.27, 12.35, 21.45], [5.18, 10.01, 20.93], [0.88, 10.8, 20.63], [3.82, 10.81, 20.58], [2.36, 13.42, 20.25], [5.23, 8.88, 19.99], [2.35, 9.81, 20.07], [3.8, 12.42, 19.78], [0.85, 12.42, 19.79], [5.15, 13.08, 19.26], [3.18, 10.99, 18.93], [1.46, 10.96, 18.99], [2.31, 12.49, 18.79], [2.39, 15.3, 28.98], [1.59, 0.65, 28.75], [3.2, 0.65, 28.75], [5.23, 14.52, 28.33], [0.91, 15.22, 28.13], [3.88, 15.22, 28.13], [2.39, 1.79, 27.69], [5.23, 2.54, 27.75], [2.39, 3.52, 27.62], [3.87, 0.75, 27.16], [0.91, 0.75, 27.16], [5.23, 1.47, 26.78], [3.29, 15.24, 26.39], [1.49, 15.25, 26.4], [2.39, 0.79, 26.17], [5.23, 2.3, 25.4], [4.32, 14.55, 25.17], [0.47, 14.56, 25.17], [2.39, 1.6, 24.77], [3.77, 2.33, 24.38], [1.02, 2.34, 24.38], [5.22, 15.57, 23.98], [2.4, 0.43, 23.91], [5.24, 1.34, 23.86], [1.02, 14.58, 23.46], [3.77, 14.57, 23.46], [2.4, 15.32, 23.05], [0.47, 2.35, 22.65], [4.33, 2.36, 22.67], [5.24, 14.6, 22.43], [2.41, 0.1, 21.65], [1.5, 1.67, 21.43], [3.33, 1.66, 21.46], [5.25, 15.4, 20.99], [0.94, 0.13, 20.6], [3.89, 0.13, 20.64], [2.44, 2.69, 20.27], [5.24, 14.32, 20.02], [2.4, 15.18, 20.16], [3.9, 1.72, 19.77], [0.97, 1.71, 19.71], [5.28, 2.45, 19.27], [3.29, 0.18, 19.02], [1.54, 0.18, 18.87], [2.48, 1.71, 18.76], [2.39, 4.6, 28.98], [1.59, 6.0, 28.75], [3.2, 6.0, 28.75], [5.23, 3.83, 28.33], [0.91, 4.52, 28.13], [3.88, 4.53, 28.13], [2.39, 7.14, 27.69], [5.23, 7.89, 27.75], [2.39, 8.86, 27.62], [3.87, 6.1, 27.16], [0.91, 6.1, 27.16], [5.23, 6.82, 26.78], [3.29, 4.55, 26.39], [1.49, 4.55, 26.4], [2.39, 6.14, 26.17], [5.23, 7.65, 25.4], [4.32, 3.86, 25.17], [0.47, 3.86, 25.17], [2.39, 6.94, 24.77], [3.77, 7.68, 24.38], [1.02, 7.69, 24.38], [5.22, 4.88, 23.98], [2.4, 5.78, 23.91], [5.24, 6.69, 23.86], [1.02, 3.89, 23.46], [3.77, 3.88, 23.46], [2.4, 4.62, 23.06], [0.47, 7.71, 22.64], [4.33, 7.7, 22.64], [5.24, 3.91, 22.43], [2.42, 5.44, 21.68], [1.51, 7.01, 21.42], [3.33, 7.01, 21.41], [5.26, 4.7, 21.03], [0.95, 5.45, 20.67], [3.89, 5.45, 20.66], [2.4, 8.0, 20.13], [5.3, 3.8, 19.87], [2.43, 4.42, 20.22], [3.89, 6.97, 19.69], [0.95, 6.97, 19.7], [5.27, 7.67, 19.18], [3.29, 5.38, 19.0], [1.53, 5.34, 18.99], [2.42, 6.96, 18.68]], "largest_force_eV_per_A": 0.011}, "run_times": ["structure search with the learned potential PET-MAD and D3 (231 atoms): 739 s on 16 vCPUs (AMD EPYC).", "r²SCAN+rVV10 relaxation of a slab in our DFT code, 8 runs (96 to 231 atoms): 107 to 4,455 s each on 16 vCPUs (AMD EPYC, Intel Xeon).", "r²SCAN+rVV10 single point of a slab in our DFT code, 7 runs (96 to 231 atoms): 34 to 883 s each on 16 vCPUs (AMD EPYC, Intel Xeon)."]}